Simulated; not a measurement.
{"formula": "NaVO3", "space_group": "C2/c", "property": "relaxed structure and ground state", "method": {"name": "rVV10", "program": "VASP 6.6.1", "in_general": "The crystal is relaxed with density functional theory in VASP, a plane-wave PAW code, using rVV10, a nonlocal van der Waals functional, with spin. DFT starts from a learned potential's guess (PET-MAD or PET-OMat) where that lies near the starting structure, and from the starting structure too where the guess goes far. A few collinear magnetic orders are tried wherever a moment survives, and the relaxation keeps the starting symmetry unless such an order lowers it. All this is at 0 K, for perfectly ordered crystals, without zero-point energy, spin–orbit coupling or a Hubbard U. VASP gives the energies, forces and stresses, and our own optimiser moves the atoms and the cell, with the stress corrected for the finite cutoff.", "caveats": ["It was published in Cc, but has C2/c within 0.1 Å."]}, "structure": {"cell": {"a": 10.67, "b": 9.418, "c": 5.926, "beta": 109.47}, "sites": [["Na", "4e", 0, 0.0859, 0.25], ["Na", "4e", 0, 0.7138, 0.25], ["V", "8f", 0.2073, 0.4089, 0.2346], ["O", "8f", 0.1268, 0.1017, 0.6644], ["O", "8f", 0.1428, 0.2477, 0.1712], ["O", "8f", 0.1459, 0.4937, 0.4538]], "relaxed_in": "rVV10", "starting_structure": "a measured one from the Crystallography Open Database", "before_relaxation": {"space_group": "Cc", "cell": {"a": 10.494, "b": 9.434, "c": 5.863, "beta": 108.8}, "sites": [["Na", "4a", 0, 0.088, 0], ["Na", "4a", 0, 0.295, 0.5], ["V", "4a", 0.2076, 0.4102, 0.9887], ["V", "4a", 0.2925, 0.0897, 0.5109], ["O", "4a", 0.127, 0.099, 0.414], ["O", "4a", 0.143, 0.252, 0.933], ["O", "4a", 0.147, 0.494, 0.213], ["O", "4a", 0.352, 0.008, 0.292], ["O", "4a", 0.356, 0.247, 0.574], ["O", "4a", 0.373, 0.399, 0.085]]}}, "values": {"volume_Å3_per_atom": 14.04, "density_g_per_cm3": 2.88, "formation_energy_eV_per_atom": -2.469, "band_gap_eV": 3.05, "least_direct_gap_eV": 3.08, "magnetic_order": "none"}, "measured": ["Measured at an unlisted temperature, in space group Cc: a = 10.494 Å, b = 9.434 Å, c = 5.863 Å and β = 108.80° (Ferroelectrics 9, 49, 1975; COD 1536810). The relaxed volume is 2.2% larger. The relaxed crystal is more symmetric than the measured one: its cell's shape differs by strains of up to 1.1%, and its atoms are displaced by up to 0.08 Å."], "notes_on_the_results": {"notes": ["Relaxed NaVO₃: space group C2/c, 20 atoms in the primitive cell, 14.04 Å³ per atom, 2.88 g/cm³", "The crystal began in space group Cc with 20 atoms in the primitive cell, and ended within 0.03 Å of this higher symmetry.", "Neighbours: Na1 has 6 O (2 at 2.31 and 4 at 2.38 Å) [NaO₆ octahedron, angles 84 to 97°]. Na2 has 6 O (2 at 2.36, 2 at 2.48 and 2 at 2.63 Å). V has 4 O (1 at 1.66, 1 at 1.67 and 2 at 1.82 Å) [VO₄ tetrahedron, angles 105 to 112°]. O1 has 1 V at 1.67 Å and 3 Na (1 at 2.36 and 2 at 2.38 Å). O2 has 1 V at 1.66 Å and 2 Na at 2.31 and 2.48 Å. O3 has 2 V at 1.82 Å (140° apart) and 1 Na at 2.63 Å. The shortest Na–V distance is 3.20 Å, Na–Na 3.38 Å and V–V 3.42 Å.", "DFT ends in this structure both from the starting structure and from a learned potential's guess.", "Formation energy: −2.469 eV per atom, from bcc Na (space group Im-3m), bcc V (space group Im-3m) and O₂ molecules.", "Magnetism: no moments survive from a start with parallel spins.", "Band gap (rVV10): 3.05 eV, indirect, from Γ to a point near k = (0.65, 0, −0.19). The least direct gap is 3.08 eV, at a point near k = (0.18, 0, −0.2). Here k is in the reciprocal axes of the conventional cell."]}, "run_times": {"this_calculation": ["VASP, rVV10 single point, 2 runs (20 atoms, 18 k-points, spin-polarised, light settings): 57 to 79 s each on 32 vCPUs (AMD EPYC).", "The learned potential PET-OMat, finite-difference Hessian to precondition DFT's relaxation, 3 runs (20 atoms): 12 to 15 s each on 4 vCPUs (AMD EPYC), summing to 39 s.", "VASP, rVV10 relaxation, 3 runs (20 atoms): from 4.6 min (12 k-points, 7 steps) to 6.2 min (18 k-points, 8 steps) on 32 vCPUs (AMD EPYC), summing to 16 min.", "VASP, rVV10 single point with band energies (20 atoms, 36 k-points, bands at 133 k-points): 6.0 min on 32 vCPUs (AMD EPYC).", "Together these used 13 vCPU-hours."]}}